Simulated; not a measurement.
{"formula": "TlCuSe", "space_group": "P4/nmm", "property": "phonon spectrum", "method": {"name": "harmonic phonons by finite displacements in r²SCAN+rVV10", "program": "The DFT code for the forces and phonopy 4.13 for the interpolation, with our own scripts for the force constants and sums", "known_error": "In our tests on crystals that r²SCAN makes metals without moments, the entropy at 298 K was typically 2% from the measured one and at worst 13% too low (13 crystals), the highest optical frequency at Γ, without any longitudinal shift, typically 4% and at worst 14% (14), and the zone's boundary wasn't tested."}, "notes": ["The force constants are from frozen waves at 6 distinct wavevectors, on a superlattice that is at least 8 Å across. The softest waves were calculated again with more k-points.", "The band gap in r²SCAN+rVV10 is too small for Born charges, so the LO–TO splitting is left out near Γ, and the top of each band of modes may be too low. So may the highest frequency, and any gap between the bands may be too wide or not be real.", "The sums over the modes are given whether or not the crystal survives to each temperature, and leave out anharmonicity and thermal expansion.", "The k-points can move a metal's low modes far: in our tests a denser mesh raised one by half in one metal, and made a large imaginary one real in another.", "An instability that the Fermi surface causes between the calculated wavevectors could be missed, as could a weak one to a uniform strain.", "The Debye temperature is that of a Debye spectrum with the same mean frequency, and can lie far from the usual one, which rests on the sound waves.", "Wavevectors q are in the reciprocal axes of the conventional cell.", "The vibrations are calculated without spin–orbit coupling, which can shift them with such heavy atoms.", "The remaining notes are on the crystal's structure and ground state.", "r²SCAN+rVV10 puts Cu's and Ag's filled d levels too high, so such a compound's gap is typically 0.6 to 1.1 eV too narrow, and can close."], "caution": "Some of these results are doubtful; see the notes after them.", "values": {"has_imaginary_modes": false, "highest_frequency_cm-1": 174, "optical_frequencies_at_gamma_cm-1": [22, 22, 51, 51, 56, 60, 60, 71, 96, 106, 106, 145, 150, 150, 169], "frequencies_at_zone_boundary_cm-1": {"Z": [13, 13, 14, 14, 31, 50, 55, 55, 57, 57, 78, 97, 107, 107, 150, 150, 160, 167], "M": [13, 13, 47, 47, 50, 50, 56, 56, 60, 60, 83, 83, 150, 150, 161, 161, 167, 167], "X": [18, 18, 35, 35, 44, 44, 51, 51, 75, 75, 81, 81, 137, 137, 146, 146, 174, 174], "R": [23, 23, 35, 35, 41, 41, 44, 44, 76, 76, 86, 86, 137, 137, 147, 147, 173, 173], "A": [25, 25, 42, 42, 48, 48, 57, 57, 67, 67, 83, 83, 151, 151, 160, 160, 168, 168]}, "dispersion_cm-1": {"(ζ, 0, 0)": {"ζ = 0": [0, 0, 0, 22, 22, 51, 51, 56, 60, 60, 71, 96, 106, 106, 145, 151, 151, 169], "ζ = 1/8*": [2, 8, 25, 26, 31, 42, 51, 58, 63, 65, 71, 89, 109, 119, 143, 150, 156, 167], "ζ = 1/4*": [15, 17, 31, 32, 37, 47, 50, 53, 68, 73, 76, 82, 117, 138, 142, 148, 164, 165], "ζ = 3/8*": [18, 23, 26, 38, 43, 45, 48, 54, 72, 77, 79, 81, 127, 144, 144, 148, 167, 173], "ζ = 1/2": [18, 18, 35, 35, 44, 44, 51, 51, 75, 75, 81, 81, 137, 137, 146, 146, 174, 174]}, "(ζ, ζ, 0)": {"ζ = 0": [0, 0, 0, 22, 22, 51, 51, 56, 60, 60, 71, 96, 106, 106, 145, 151, 151, 169], "ζ = 1/8*": [5, 19, 29, 31, 37, 38, 54, 58, 65, 67, 71, 85, 117, 122, 142, 153, 157, 166], "ζ = 1/4*": [25, 26, 27, 32, 49, 52, 53, 57, 69, 71, 74, 79, 139, 140, 142, 158, 163, 164], "ζ = 3/8*": [21, 22, 35, 43, 49, 51, 52, 59, 65, 67, 81, 81, 147, 148, 156, 161, 165, 167], "ζ = 1/2": [13, 13, 47, 47, 50, 50, 56, 56, 60, 60, 83, 83, 150, 150, 161, 161, 167, 167]}, "(0, 0, ζ)": {"ζ = 0": [0, 0, 0, 22, 22, 51, 51, 56, 60, 60, 71, 96, 106, 106, 145, 151, 151, 169], "ζ = 1/8*": [3, 3, 11, 22, 22, 52, 52, 55, 60, 60, 72, 96, 106, 106, 147, 150, 150, 169], "ζ = 1/4*": [7, 7, 20, 20, 21, 53, 53, 53, 59, 59, 75, 97, 107, 107, 150, 150, 151, 169], "ζ = 3/8*": [10, 10, 17, 17, 29, 51, 54, 54, 58, 58, 78, 97, 107, 107, 150, 150, 157, 168], "ζ = 1/2": [13, 13, 14, 14, 31, 50, 55, 55, 57, 57, 78, 97, 107, 107, 150, 150, 160, 167]}}, "density_of_states": {"bin_width_cm-1": 10, "percent_of_modes": [1, 3, 11, 8, 11, 10, 6, 11, 6, 0, 0, 1, 2, 3, 10, 6, 9, 2]}, "mean_frequency_cm-1": 84, "mean_frequency_by_element_cm-1": {"Tl": 45, "Cu": 85, "Se": 122}, "debye_temperature_of_the_mean_frequency_K": 161, "widest_gap_cm-1": 9, "branch_groups": [{"branches": 12, "range_cm-1": [0, 97], "kinetic_energy_percent": {"Tl": 49, "Cu": 36, "Se": 15}}, {"branches": 6, "range_cm-1": [106, 174], "kinetic_energy_percent": {"Se": 71, "Cu": 28}}], "zero_point_energy_meV_per_atom": 15.6, "vibrational_free_energy_meV_per_atom": {"50 K": 12, "100 K": 1, "200 K": -37, "298 K": -86, "600 K": -283, "1000 K": -604}, "vibrational_entropy_J_per_K_mol_atoms": {"50 K": 14.6, "100 K": 27.7, "200 K": 43.6, "298 K": 53.3, "600 K": 70.5, "1000 K": 83.2}, "isochoric_heat_capacity_J_per_K_mol_atoms": {"50 K": 15.9, "100 K": 21.5, "200 K": 24.0, "298 K": 24.5, "600 K": 24.8, "1000 K": 24.9}, "isochoric_specific_heat_at_298_K_J_per_g_K": 0.212, "mean_on_site_force_constant_N_per_m": {"Tl": 30, "Cu": 34, "Se": 81}, "rms_displacement_along_one_axis_at_298_K_Å": null, "rms_displacement_along_one_axis_at_0_K_Å": null, "rms_displacement_by_axis_at_298_K_Å": null}, "measured": ["Measured: standard entropy 149.9 J/(mol K), or 49.97 J/(K·mol of atoms) (298 K, EMF of cells with a Cu+ solid electrolyte).", "Measured: standard entropy 149.9 J/(mol K), or 49.97 J/(K·mol of atoms) (298 K, EMF).", "Measured: standard entropy 149.9 J/(mol K) (298 K, EMF)."], "structure": {"origin_choice": 2, "cell": {"a": 4.008, "c": 8.336}, "sites": [["Tl", "2c", 0.25, 0.25, 0.3475], ["Cu", "2a", 0.75, 0.25, 0], ["Se", "2c", 0.25, 0.25, 0.8201]], "relaxed_in": "r²SCAN+rVV10", "starting_structure": "a calculated one from the Open Quantum Materials Database"}, "ground_state": {"method": "r²SCAN+rVV10", "program": "dft", "energy_above_hull_meV_per_atom": 26, "magnetic_order": "none"}, "notes_on_the_results": {"notes": ["With so small a gap the electrons are smeared by 0.15 eV, as a metal's are, which can put some of them across it.", "No mode is imaginary at the wavevectors that were calculated. Between them the interpolation dips to 9i cm⁻¹ in a few modes, which is probably its own error. Calculated directly at q = (1/8, 1/8, 1/2), where it gave 8i, the lowest mode is 19 cm⁻¹.", "The zone's boundary is listed only where a wave doubles the cell. The softest mode there has 69% of its kinetic energy on Tl, 16% on Cu and 14% on Se, and moves the atoms mostly perpendicular to c. Tl moves furthest.", "The displacements are unsettled and may be far off, and the sums at 50 to 200 K are less sure than the rest, since they rest on the longest waves, which the interpolation makes too soft.", "It's calculated as a metal, without LO–TO splitting, so if the real crystal has a gap, the top of each band of modes may be too low.", "The dispersion's lines are in the reciprocal axes of the conventional cell, and run from Γ up to the wave that doubles the primitive cell. A point with * is interpolated, which is least sure for the lowest branches, and can make a real mode imaginary. On a superlattice under 10 Å across, a low mode with * can be off by half or more, as one was in our test of HfVGe. Here the interpolation may well make the lowest modes too soft. Without the LO–TO splitting, its longitudinal modes may be too low at ζ = 0, and any interpolated point is less sure.", "The remaining notes are on the crystal's structure and ground state.", "Another structure of this formula, one built by analogy with a form of TlAgSe, in space group Pnma, lies 11 meV per atom below the crystal.", "Spin–orbit coupling takes the ground state's density of states at the Fermi level from 0.00 to 0.03 per eV per atom."]}, "run_times": {"this_property": ["r²SCAN+rVV10 single point (6 atoms, 800 k-points): 17 s on 4 vCPUs (AMD EPYC).", "r²SCAN+rVV10 single point, 37 runs: from 9 s (6 atoms, 1,728 k-points) to 3.4 min (48 atoms, 90 k-points) on 16 vCPUs (AMD EPYC), summing to 40 min.", "phonopy, phonon spectrum and thermal properties from given force constants (6 atoms): 2 s on 4 vCPUs (AMD EPYC).", "phonopy, phonon density of states from given force constants (6 atoms): 1 s on 4 vCPUs (AMD EPYC).", "phonopy, phonon dispersion from given force constants (6 atoms): 2 s on 4 vCPUs (AMD EPYC).", "Together these used 11 vCPU-hours."]}}